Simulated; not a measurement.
{"formula": "BaZn3Sn4O12", "space_group": "Im-3", "property": "point defect", "of": {"defect": "Ba vacancy"}, "method": {"name": "DD-RSH-CAM supercell at one k-point, with the atoms held where r²SCAN left them after a search in PBEsol, and corrected for its size", "program": "VASP 6.6.1, with our DFT code for the band gap and the permittivities, and pydefect 0.10.1 for the correction"}, "notes": ["VASP then ran DD-RSH-CAM on four of the defect's structures and on the perfect cell, with the atoms held. Those are the states that were stable in r²SCAN or might become so, and the hybrid hasn't tested any other charge. The valence-band top is the perfect cell's highest level, moved by r²SCAN's step from its k-point to the true top, and the gap of 4.1 eV is DD-RSH-CAM's by our DFT code. These values leave out spin–orbit coupling, which hardly changes the ground state's gap. DD-RSH-CAM's share of exact exchange falls from 100% at short range to 22% at long range, which is the inverse of the crystal's electronic permittivity, and is half way between at 0.3 Å.", "At a charge of 0 or above, the vacancy's holes can bond the anions around it in many ways. So further starting structures brought those anions together, or moved one towards the empty site. The most promising new structures, if any, were also relaxed in r²SCAN, and count where it finds them clearly lower. A still lower one isn't ruled out.", "The remaining notes are on the crystal's structure and ground state.", "The gap of an oxide of Zn, Cd, In or tetravalent Sn in r²SCAN is often half the real one."], "caution": "Some of these results are doubtful; see the notes after them.", "values": {"host_band_gap_eV": 4.11, "stable_charges": [2, 0, -2], "further_charges_may_be_stable": true, "transition_levels": [{"charges": "+2/0", "above_valence_band_eV": 1.39, "below_conduction_band_eV": 2.72}, {"charges": "0/-2", "above_valence_band_eV": 1.58, "below_conduction_band_eV": 2.53}]}, "structure": {"cell": {"a": 7.794}, "sites": [["Ba", "2a", 0, 0, 0], ["Zn", "6b", 0, 0.5, 0.5], ["Sn", "8c", 0.25, 0.25, 0.25], ["O", "24g", 0, 0.1814, 0.3104]], "relaxed_in": "r²SCAN", "starting_structure": "a calculated one from the Alexandria database"}, "ground_state": {"method": "r²SCAN", "program": "our DFT code", "energy_above_hull_meV_per_atom": 79, "magnetic_order": "none"}, "notes_on_the_results": {"notes": ["Charges from +2 to −2 were calculated, in a supercell of 80 atoms whose images lie 11.0 Å apart. There, at one mean-value k-point, away from Γ, VASP relaxed 19 defect structures with PBEsol, and then, with r²SCAN, the best at each charge that the defect held. A relaxation stops, often at its first step in the second functional, once it is predicted to gain under 4 meV more in the first or 8 meV in the second, and that gain is counted. One that runs out of steps may have up to 50 meV left. The size correction (after Kumagai and Oba) uses a static permittivity of 22.", "As the Fermi level rises through the gap, the defect's charge goes from +2 to 0, then −2. (+2/0) lies 1.39 eV above the valence-band top and 2.72 eV below the conduction-band bottom. It takes more than one electron at once, and there the charge +1 lies at most 1.39 eV higher (which is what a free hole adds to the charge of 0), so the size of any negative U isn't known. (0/−2) lies 1.58 eV above the valence-band top and 2.53 eV below the conduction-band bottom. It takes more than one electron at once (negative U), and there the charge −1 lies 0.56 eV higher.", "Counting from the valence-band top, the study from r²SCAN's energies, in HSE06's gap of 3.0 eV, has (+2/−1) unsettled at 0.51 eV; (−1/−2) at 0.97 eV. That puts (−1/−2) 1.99 eV below HSE06's conduction-band bottom. That study's energy at a charge of −1 isn't plain r²SCAN's, whose self-interaction tends to spread a carrier. The trapped hole's energy is taken from its orbital, as calculated in the same structure without that carrier.", "At a charge of −2, its 12 nearest O (at first 2.80 Å away) move about 0.05 Å outwards, and its 8 nearest Sn (at first 3.37 Å away) move about 0.1 Å inwards. At a charge of 0, its 12 nearest O (at first 2.80 Å away) move by up to 0.2 Å outwards and 0.5 Å inwards, and its 8 nearest Sn (at first 3.37 Å away) move about 0.05 Å inwards, and two O have formed a bond of 1.56 Å. At a charge of +2, its 12 nearest O (at first 2.80 Å away) move by up to 0.2 Å outwards and 0.8 Å inwards, and its 8 nearest Sn (at first 3.37 Å away) move about 0.05 Å inwards, and 4 atoms have between them formed 2 O–O bonds of 1.52 to 1.55 Å.", "At a charge of 0, DD-RSH-CAM leaves a force of 1.7 eV/Å, net of any in the perfect cell, on an atom, so that state might gain up to some tenths of an eV by relaxing. With self-interaction taken out, the study in r²SCAN traps a hole 0.97 eV from the valence-band top, at a charge of −1. Methods can differ by half an eV or more on such a carrier, even on one structure.", "In the study in r²SCAN, the last hole at a charge of +2 is bound hardly more deeply, if at all, than one that traps itself in the perfect crystal, which gains 0.60 eV with its self-interaction avoided. So it may belong or pass to the host, and that charge may not be stable. In our tests on nine oxides of Zn, Cd or main-group metals, DD-RSH-CAM's gap was always wider than the measured one, by 0.7 eV on average. So this gap may be too wide, and levels may lie nearer one edge or both than is given."], "on_the_method": {"known_error": "This sort of defect wasn't checked systematically, but donors' levels deeper than 0.1 eV were 0.4 eV from measured ones on average, and anion vacancies' 0.2 eV."}}, "run_times": {"this_property": ["Our DFT code, r²SCAN DFPT permittivity and Born charges with their ground state (20 atoms, 4×4×4 k-mesh, further k-points of its own for the field's response): 25 s on 16 vCPUs (Intel Xeon).", "Our DFT code, RPA@r²SCAN dielectric matrix at one q-point with its ground state (20 atoms, 2 k-points, 987 empty bands, 150 eV screening cutoff): 28 s on 16 vCPUs (Intel Xeon).", "Our DFT code, DD-RSH-CAM single point (20 atoms, 32 k-points): 73 s on 16 vCPUs (Intel Xeon).", "Our DFT code, DD-RSH-CAM's screened stand-in single point with band energies (20 atoms, 32 k-points, bands at 1 k-point): 70 s on 16 vCPUs (Intel Xeon).", "Our DFT code, r²SCAN single point (20 atoms, 32 k-points): 7 s on 4 vCPUs (Intel Xeon).", "Our DFT code, HSE06 single point with band energies (20 atoms, 32 k-points, bands at 1 k-point): 53 s on 16 vCPUs (Intel Xeon).", "Our DFT code, r²SCAN single point with band energies (20 atoms, 5×5×5 k-mesh, bands at 4 k-points): 11 s on 4 vCPUs (Intel Xeon).", "Our DFT code, r²SCAN DFPT Γ-point phonons, permittivity and Born charges with their ground state (20 atoms, 4×4×4 k-mesh, further k-points of its own for the field's response): 71 s on 16 vCPUs (Intel Xeon).", "Our DFT code, r²SCAN DFPT Γ-point phonons with their ground state (20 atoms, 256 k-points): 1.7 min on 16 vCPUs (Intel Xeon).", "pydefect, finite-size charge corrections, 26 runs: 1 to 3 s each on 4 vCPUs, summing to 41 s.", "Its runs, timed or not, include those on the perfect crystal, and the semilocal search for the defect's structures."]}}